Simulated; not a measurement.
{"formula": "GaVMo3S8", "space_group": "R3m", "property": "magnetic ordering temperature, exchange couplings and magnons", "method": {"name": "r²SCAN fit to collinear orders' energies, with a classical Monte Carlo", "program": "The DFT code and UppASD 6.0.2", "known_error": "On insulators in our tests, it came within a quarter of the measured ordering temperature for 8 of 17, and was mostly too high."}, "notes": ["The couplings are from the energies of collinear orders, with the relaxed crystal held. 6 runs were made, in cells of up to 26 atoms. The k-meshes have 36 to 49 points.", "The Curie–Weiss temperature is much rougher than an ordering temperature, and can have the wrong sign where couplings compete.", "A coupling's neighbours are the number of such pairs that an atom of its first site has, on average.", "With the same couplings, quantum spins S would have mean-field and Curie–Weiss temperatures (S + 1)/S times as large as these classical ones.", "The remaining notes are on the crystal's structure and ground state.", "r²SCAN can choose the wrong magnetic order, or give one to a crystal that really has none."], "caution": "The crystal's structure or ground state is in some doubt; see the notes after the results.", "values": {"curie_temperature_K": 132, "mean_field_temperature_K": 168, "curie_weiss_temperature_K": 168, "model_keeps_the_order": true, "magnon_bandwidth_meV": 59, "spin_wave_stiffness_meV_Å2": 334, "exchange_stiffness_pJ_per_m": 1.1, "mean_spins_with_what_they_induce_μB": {"V": 2.0}, "chief_couplings": [{"pair": "V–V", "distance_Å": 6.85, "neighbours": 6, "J_meV": 4.77}, {"pair": "V–V", "distance_Å": 6.97, "neighbours": 6, "J_meV": 2.45}]}, "structure": {"cell": {"a": 6.852, "c": 17.199}, "sites": [["Ga", "3a", 0, 0, 0], ["V", "3a", 0, 0, 0.3902], ["Mo", "9b", 0.1999, 0.8001, 0.2001], ["S", "3a", 0, 0, 0.1337], ["S", "3a", 0, 0, 0.6328], ["S", "9b", 0.1731, 0.8269, 0.4506], ["S", "9b", 0.1797, 0.8203, 0.9525]], "relaxed_in": "r²SCAN", "starting_structure": "a calculated one from the Alexandria database"}, "ground_state": {"method": "r²SCAN", "program": "dft", "energy_above_hull_meV_per_atom": 24, "magnetic_order": "ferromagnetic"}, "notes_on_the_results": {"notes": ["They are fitted to E = −Σ J e·e over pairs of unit vectors, so a positive J favours parallel spins. There are 2 couplings, out to 7.0 Å, which take in those of longer bonds. The fit misses the energies by 0.01 meV per spin, where those energies span 29 meV per spin.", "All of one atom's couplings add up to: V +43.3 meV.", "In the model this order is stable against every small turn, so no spiral, canting or other order lies lower.", "The magnons are from linear spin-wave theory without anisotropy. Their stiffness is the geometric mean of three principal values that run from 240 to 390 meV Å².", "The remaining notes are on the crystal's structure and ground state.", "Without a U, the gap in r²SCAN of a compound with moments on an open d shell can be several times too narrow."]}, "run_times": {"this_property": ["r²SCAN single point, 6 runs (26 atoms, spin-polarised): from 11 s (49 k-points) to 25 s (36 k-points) on 16 vCPUs (AMD EPYC), summing to 1.9 min.", "UppASD, classical Heisenberg Monte Carlo temperature scan with the model's ground state and spin waves (1 spin and 6 couplings per cell, supercells of some thousands of spins): 23 s on 16 vCPUs (AMD EPYC).", "Together these used 37 vCPU-minutes."]}}